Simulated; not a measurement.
{"material": "an amorphous solid of 62.5% Si₃N₄, 37.5% AlN by moles", "nominal_atomic_percent": {"Al": 7.32, "N": 56.1, "Si": 36.59}, "how_its_cells_were_made": "The learned potential PET-MAD-S 1.6 cooled 6 melts of about 98 atoms (starting temperature 3700 to 4100 K) at 80 to 91 K/ps, with its pressure corrected to DFT's, to 45% of their starting temperature, and then to 300 K in a few ps. VASP, in r²SCAN+rVV10 without spin, then relaxed each glass's atoms and volume at 0 K. Springs kept the hot anions from pairing. So fast a quench leaves more disorder than a real glass has, and the composition may really crystallise or unmix.", "cell": "Number 3 of 6. One cell's values scatter about the glass's.", "atoms_in_the_cell": {"Al": 8, "N": 56, "Si": 36}, "structure": {"method": "A learned potential's quench, last relaxed in r²SCAN+rVV10 by our DFT code.", "cubic_cell_side_angstrom": 10.27, "positions_angstrom": {"Al": [[1.03, 8.77, 1.6], [4.41, 5.87, 9.05], [0.59, 2.79, 5.92], [5.36, 3.93, 6.81], [8.47, 2.37, 10.01], [9.18, 7.22, 8.51], [2.36, 6.58, 3.71], [9.02, 9.27, 3.19]], "N": [[0.68, 6.88, 4.43], [7.33, 3.29, 4.09], [1.64, 4.39, 1.26], [6.01, 6.07, 3.77], [4.23, 5.91, 1.46], [1.9, 1.8, 0.17], [9.35, 5.16, 3.01], [6.76, 7.28, 1.4], [9.53, 7.82, 1.88], [5.56, 10.11, 7.33], [0.5, 1.04, 5.53], [4.97, 3.45, 4.86], [3.69, 8.16, 7.16], [8.39, 9.77, 6.53], [0.13, 6.02, 9.12], [4.03, 3.14, 1.39], [1.82, 3.98, 8.63], [4.39, 8.36, 0.58], [6.47, 9.99, 1.25], [3.02, 10.07, 4.85], [4.36, 2.57, 7.62], [1.93, 9.46, 0.04], [9.95, 2.77, 2.9], [5.64, 4.55, 9.6], [9.36, 3.74, 5.7], [6.3, 4.4, 2.02], [8.45, 7.92, 4.22], [8.77, 3.41, 8.46], [4.59, 0.62, 9.72], [2.28, 3.32, 5.93], [6.28, 7.91, 5.91], [7.54, 0.76, 8.97], [5.78, 7.03, 8.48], [3.61, 0.29, 2.01], [1.65, 6.28, 6.91], [2.43, 2.07, 3.45], [8.29, 0.65, 3.08], [2.86, 4.76, 3.55], [6.94, 4.79, 7.11], [3.7, 6.96, 4.91], [0.55, 10.2, 2.9], [8.71, 8.55, 9.68], [2.81, 6.47, 9.58], [8.08, 5.99, 9.68], [5.15, 8.65, 3.31], [0.02, 0.36, 8.4], [9.37, 0.95, 0.6], [9.13, 7.17, 6.72], [6.71, 2.15, 0.81], [2.15, 7.46, 2.09], [3.96, 5.14, 7.28], [0.99, 8.87, 6.44], [9.8, 3.7, 0.36], [7.04, 2.07, 6.44], [5.67, 1.03, 3.74], [2.68, 0.38, 7.8]], "Si": [[2.64, 9.41, 6.52], [10.14, 10.17, 6.68], [3.29, 6.58, 6.49], [6.23, 0.71, 10.16], [0.06, 4.18, 1.96], [5.3, 7.41, 4.54], [8.28, 7.44, 0.64], [6.08, 4.38, 3.74], [5.68, 8.57, 1.67], [1.34, 3.39, 10.16], [2.94, 1.84, 1.74], [1.58, 0.44, 9.21], [8.09, 3.55, 6.89], [4.28, 10.14, 3.59], [1.6, 0.66, 4.21], [6.8, 0.97, 2.38], [3.2, 7.14, 0.83], [9.69, 1.19, 2.27], [1.65, 5.79, 8.57], [4.3, 0.93, 8.04], [6.28, 2.18, 4.86], [3.12, 3.38, 4.45], [8.0, 8.14, 5.84], [9.03, 10.2, 9.55], [9.57, 6.83, 3.45], [5.61, 3.56, 0.73], [5.38, 8.3, 7.36], [8.97, 3.72, 4.02], [5.84, 6.0, 2.03], [6.71, 5.59, 8.67], [0.48, 7.23, 6.09], [3.59, 9.81, 0.45], [3.22, 4.58, 1.93], [3.01, 3.62, 7.43], [9.31, 4.78, 9.38], [7.15, 0.52, 7.24]]}}, "density": {"method": "The volume that VASP's r²SCAN+rVV10 gave after the learned potential's quench.", "known_error": "It was 4% from the measured density (root mean square) in 45 oxide glasses and dense films.", "g_per_cm3": 3.08}, "thermal_conductivity": {"method": "Calculated by the harmonic theory of Allen and Feldman, in r²SCAN+rVV10 without spin, by our plane-wave PAW DFT code. That relaxed the cell's atoms again at its volume, to 0.003 eV/Å, and found its force constants by perturbation theory, at 500 eV and Γ. They were interpolated to 4×4×4 wavevectors, with the long-ranged forces of the Born charges. A mode's diffusivity sums its couplings to the others by the heat flux, and we gave that sum's delta function a Gaussian's standard deviation of 1.8 meV, which is four spacings of the lower half of the modes. The modes have Bose–Einstein statistics, and the structure is frozen at every temperature. Anharmonicity, the long free paths of sound waves, any electrons' heat and a film's interfaces are left out.", "known_error": "It usually reads low, and it failed its check on films. For about 55 bulk oxide glasses at room temperature, it gave a median 0.8 of the measured value, and 0.65 to 1.1 for eight in ten. About a quarter of those were measured as diffusivities, which we multiplied by our own heat capacities. For 19 oxide and nitride films the median was 0.8 too, but that range was 0.5 to 1.6, and it predicted the changes between one laboratory's films no better than assuming none. In–Zn and In–Ga–Zn oxides read 0.45 to 0.75, and no oxide of Hf or Zr could be checked. Other temperatures are nearly unchecked, and the cold values can be much lower still, as Si₃N₄'s was at 100 K.", "cautions": ["Some of these results are doubtful; see the notes after them."], "at_300_k_w_per_m_k": 1.57, "along_x_y_and_z_at_300_k_w_per_m_k": [1.58, 1.59, 1.53], "by_temperature_w_per_m_k": {"100 K": 0.565, "150 K": 0.924, "200 K": 1.2, "250 K": 1.41, "300 K": 1.57, "400 K": 1.77, "500 K": 1.9, "600 K": 1.97}, "notes_on_the_results": {"cautions": ["In this cell, halving or doubling the Gaussian changes the value at 300 K by 11%.", "In this cell, halving or doubling the Gaussian changes the value at 100 K by 27%."]}}, "dielectric_response": {"method": "Perturbation theory in r²SCAN+rVV10 by our DFT code, on a shifted 2×2×2 mesh, with the ions' part from the harmonic modes at Γ. One soft mode can dominate that part in a cell.", "known_error": "These weren't themselves checked against measurements. In 356 oxide cells both constants were a median 2% above those of a method in VASP, whose static constant erred by about 25% against measured oxides. That one was 1.6 to 1.8 times too high for five of nine films with much La or Zr, and only 0.4 to 0.6 of the four highest measured constants, those of Nb₂O₅, SrTa₂O₆, LaLuO₃ and a bismuth borate.", "electronic_dielectric_constant": 4.19, "static_dielectric_constant": 8.67, "mean_born_charges_e": {"Al": 2.75, "N": -2.5, "Si": 3.27}}, "run_times": ["r²SCAN+rVV10 relaxation, perturbation theory with a field and Allen–Feldman sums in our DFT code (100 atoms): 269 s on 16 vCPUs (AMD EPYC)."]}